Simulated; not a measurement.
{"material": "amorphous SiO₂/largely crystalline HfO₂ with an oxide layer of Mo", "family": "dipole layers between amorphous silica and largely crystalline hafnia", "design": {"dopant": "Mo", "codopant": null, "share": 50}, "added_cations_1e14_per_cm2": {"Mo": 7.26}, "method": "Learned potentials made this structure. NEP89 quenched the two films, and PET-MAD relaxed them, and then, with every mass set to 25 u, melted the middle of the stack at 5000 K, held it at 3200 K for 4.5 ps, cooled it to 1400 K in 9 ps and then to 100 K, and relaxed it. r²SCAN at 500 eV (PAW, Γ point, dipole correction) then relaxed it for up to 12 steps, towards 0.12 eV/Å. Atoms tagged 0 stayed where the potentials put them, and those tagged 2 moved as one body. The undoped stacks' and crystalline oxides' values were calculated beforehand in the DFT code, with the same PAW files. A threshold shift is the vacuum step of a blank, which is the same stack with a layer of HfO₂, less this stack's.", "check_against_measurements": "This method missed its check: for six elements, differences between mean shifts were 0.32 V off, where 0.25 was allowed and predicting no change gives 0.44. That supports a large change's direction, and not its size. The other quantities are unchecked. No measured shift was compared for Mo.", "limits": "There is no silicon channel, gate metal or fixed charge, and the layer was put at the interface by hand. The potentials have no explicit long-range electrostatics. PET-MAD's energies favour large dipoles more than r²SCAN's do, so it probably exaggerates differences between layers. The slab's free faces can set its gap. The melt's height is fixed by an assumed volume for each oxide, which the added thickness mostly repeats.", "note": "This is one small glass. Its step scatters from glass to glass by 0.6 to 1.2 V, depending on the layer, so only the mean of many is a prediction. A state's shares are as the DFT code divides it among the atoms, and another division would give other shares.", "zero_of_the_shifts": "The blank only adds HfO₂ to HfO₂, which should shift nothing, yet its vacuum step lies 0.26 ± 0.05 V from that of the stack with no layer, for an unknown cause. So the zero of these shifts is unsure by about that much, and those from the blank were mostly more negative than the measured ones. This layer's mean shift is negative from the blank and positive from the stack with no layer, so the calculation doesn't show which way it moves a threshold.", "threshold_shift_of_all_cells_V": {"mean": -0.252, "standard_error": 0.083, "cells": 124, "mean_from_the_stack_with_no_layer": 0.008}, "r2SCAN": {"vacuum_step_hafnia_less_silica_eV": -2.127, "slab_gap_eV": 2.078, "highest_filled_state_shares": {"O": 0.95, "Si": 0.0, "Hf": 0.05, "Mo": 0.01}, "lowest_empty_state_shares": {"O": 0.42, "Si": 0.0, "Hf": 0.05, "Mo": 0.54}, "threshold_shift_V": 0.453, "largest_force_left_eV_per_angstrom": 0.621, "dopants": {"Mo": {"effective_coordination_number": 4.13, "oxygen_bond_angstrom": 1.798, "share_of_its_oxygens_on_Si": 0.21, "share_of_its_oxygens_on_Hf": 0.47}}, "Si_O_Si_bridges": 44, "oxygens_on_one_Si": 8, "O_O_bonds": 0}, "structure_from_the_learned_potentials": {"cell_angstrom": [10.5, 10.5, 31.0], "elements": "O O O Si O O O Si Si Si O O O O Si O O O O O O O O O O Si Si O O O Si Si O Si O O Si O O O Si Si Si O Si O O Si O O O O O O O O Si O Si O O Si Si O Si O Si Si O Si O O O Hf O O Hf O O Hf O O O Hf O O Hf Hf Hf O O Hf Hf O O O Hf Hf O O O O O O O Hf O Hf Hf Hf O O O O O O O Hf O O Hf O O Hf O Hf O O O Hf Hf O Hf O O O O O O O O Hf Hf O O O Mo O O Mo Mo Mo O O O O O O O O O O Mo Mo O O Mo O Mo O O O O O O O", "tags": "10011101101011011000001010011010111000100000101001110010001011000011011122122111111212222111221121222212211112121222111122112111111121211222212111111111111111111111111111111111", "positions_angstrom": [[8.179, 2.04, 9.928], [8.244, 7.063, 5.206], [1.873, 1.411, 7.025], [3.086, 5.223, 11.2], [2.258, 5.006, 12.563], [2.311, 6.212, 10.194], [1.326, 9.439, 7.294], [8.004, 5.574, 11.215], [9.65, 2.65, 9.586], [7.905, 9.722, 8.502], [5.826, 3.232, 9.987], [9.821, 8.393, 6.484], [8.575, 8.402, 11.294], [0.636, 7.524, 16.463], [4.308, 3.884, 6.414], [1.21, 0.228, 11.887], [3.293, 3.814, 10.453], [9.495, 9.501, 8.831], [7.973, 9.884, 5.291], [5.726, 4.216, 5.691], [7.394, 2.097, 5.558], [3.8, 10.243, 7.52], [4.742, 7.332, 13.484], [7.485, 3.846, 7.608], [7.552, 5.787, 9.625], [7.238, 3.66, 5.995], [0.405, 1.994, 6.775], [0.185, 2.324, 10.758], [6.984, 6.248, 12.29], [1.698, 5.361, 7.761], [3.613, 8.509, 13.65], [2.68, 9.256, 8.142], [0.652, 2.369, 13.319], [1.842, 9.391, 11.251], [7.909, 4.01, 11.544], [7.784, 0.582, 7.621], [1.443, 4.853, 6.231], [3.001, 4.612, 5.72], [4.57, 5.818, 11.395], [8.394, 4.509, 5.216], [8.338, 4.94, 8.466], [3.43, 1.327, 7.415], [1.965, 6.646, 8.7], [0.536, 7.417, 8.757], [7.137, 9.122, 11.315], [4.382, 4.26, 8.018], [9.503, 4.235, 9.345], [0.031, 8.687, 7.887], [7.431, 8.528, 7.463], [2.354, 9.612, 9.718], [2.444, 8.136, 14.677], [4.395, 9.766, 14.292], [0.649, 3.451, 6.138], [0.347, 5.81, 5.427], [7.091, 9.905, 9.881], [4.195, 2.248, 6.327], [9.213, 5.822, 5.742], [9.158, 5.789, 7.369], [5.506, 6.897, 12.131], [9.852, 1.128, 5.894], [8.92, 2.04, 20.555], [0.124, 1.41, 12.112], [8.248, 0.815, 6.067], [3.086, 7.684, 8.082], [8.273, 8.459, 6.048], [10.147, 2.132, 8.17], [9.853, 7.617, 11.857], [4.352, 3.325, 9.354], [3.798, 1.894, 8.887], [7.099, 2.8, 10.857], [0.7, 8.244, 11.293], [5.814, 8.195, 11.21], [9.157, 1.076, 23.518], [5.233, 9.913, 24.219], [7.799, 9.442, 21.684], [3.959, 2.77, 25.416], [5.432, 6.233, 23.906], [9.114, 9.214, 17.812], [9.506, 7.941, 23.105], [0.627, 6.066, 20.318], [2.119, 7.473, 19.869], [4.829, 5.999, 21.763], [9.814, 5.86, 21.86], [2.853, 7.796, 25.163], [1.585, 2.621, 17.928], [1.065, 4.446, 23.723], [5.326, 2.7, 23.876], [7.786, 1.033, 25.054], [0.395, 6.442, 23.706], [7.543, 7.743, 19.349], [0.362, 3.332, 21.61], [5.249, 9.91, 19.184], [2.612, 4.449, 25.026], [3.414, 9.751, 25.611], [8.909, 3.806, 23.265], [7.156, 6.997, 22.909], [10.494, 2.644, 23.983], [7.354, 0.851, 21.424], [6.032, 8.182, 24.708], [6.881, 6.021, 25.404], [3.819, 4.353, 23.38], [6.347, 4.419, 23.499], [7.439, 5.514, 20.826], [8.747, 9.554, 25.016], [1.158, 8.391, 24.253], [2.639, 0.991, 17.849], [0.019, 10.055, 21.574], [2.445, 8.638, 16.653], [8.743, 4.007, 21.238], [8.008, 7.655, 24.578], [4.968, 8.227, 20.141], [9.155, 2.703, 25.536], [7.044, 3.603, 19.066], [1.482, 2.779, 25.588], [1.583, 6.204, 25.467], [1.137, 0.787, 24.048], [6.694, 2.892, 21.585], [3.58, 7.576, 21.292], [2.762, 9.534, 21.334], [4.069, 1.082, 19.338], [10.244, 9.883, 23.455], [3.886, 7.823, 23.505], [1.918, 6.085, 22.072], [3.384, 1.028, 21.268], [6.17, 0.09, 25.794], [8.306, 7.493, 21.282], [2.047, 4.396, 20.126], [2.202, 2.359, 22.587], [5.298, 0.224, 21.344], [1.076, 9.357, 20.057], [0.37, 2.667, 19.446], [2.527, 0.123, 15.882], [7.919, 4.347, 24.901], [3.483, 6.91, 17.046], [6.45, 0.972, 23.49], [7.011, 0.634, 19.399], [10.098, 9.777, 15.213], [6.68, 2.786, 25.384], [9.311, 6.079, 24.914], [3.836, 0.974, 23.54], [4.038, 6.061, 25.425], [5.691, 4.49, 20.667], [2.712, 1.169, 25.187], [3.402, 2.038, 13.898], [4.872, 4.586, 16.17], [9.984, 7.631, 13.486], [9.965, 8.109, 15.25], [7.084, 9.8, 12.8], [5.968, 1.142, 14.53], [4.866, 5.796, 17.332], [1.221, 4.07, 13.856], [4.079, 0.993, 15.032], [3.875, 9.53, 17.814], [8.335, 7.634, 15.88], [9.122, 0.873, 12.336], [10.344, 4.998, 14.168], [1.62, 1.053, 20.032], [1.357, 9.789, 18.098], [9.455, 2.149, 18.026], [6.95, 1.856, 16.917], [2.031, 4.019, 15.324], [9.964, 4.578, 19.529], [7.697, 8.281, 17.657], [2.341, 3.997, 21.874], [3.069, 8.876, 12.16], [10.111, 7.804, 20.149], [7.701, 2.097, 18.386], [4.72, 5.08, 19.009], [7.465, 1.044, 13.483], [6.576, 1.984, 12.139], [6.412, 6.659, 17.2], [4.001, 3.171, 21.201], [8.481, 1.713, 14.639], [9.526, 6.086, 11.454], [6.427, 9.473, 17.474], [4.197, 1.784, 16.632]]}, "structure_after_r2SCAN": {"cell_angstrom": [10.5, 10.5, 31.0], "elements": "O O O Si O O O Si Si Si O O O O Si O O O O O O O O O O Si Si O O O Si Si O Si O O Si O O O Si Si Si O Si O O Si O O O O O O O O Si O Si O O Si Si O Si O Si Si O Si O O O Hf O O Hf O O Hf O O O Hf O O Hf Hf Hf O O Hf Hf O O O Hf Hf O O O O O O O Hf O Hf Hf Hf O O O O O O O Hf O O Hf O O Hf O Hf O O O Hf Hf O Hf O O O O O O O O Hf Hf O O O Mo O O Mo Mo Mo O O O O O O O O O O Mo Mo O O Mo O Mo O O O O O O O", "tags": "10011101101011011000001010011010111000100000101001110010001011000011011122122111111212222111221121222212211112121222111122112111111121211222212111111111111111111111111111111111", "positions_angstrom": [[8.194, 2.041, 9.937], [8.244, 7.063, 5.206], [1.873, 1.411, 7.025], [3.103, 5.215, 11.162], [2.258, 5.042, 12.528], [2.333, 6.233, 10.193], [1.326, 9.439, 7.294], [8.022, 5.542, 11.243], [9.653, 2.656, 9.582], [7.905, 9.722, 8.502], [5.811, 3.186, 10.055], [9.821, 8.393, 6.484], [8.602, 8.344, 11.24], [1.048, 7.448, 16.559], [4.308, 3.884, 6.414], [1.217, 0.255, 11.915], [3.268, 3.806, 10.424], [9.495, 9.501, 8.831], [7.973, 9.884, 5.291], [5.726, 4.216, 5.691], [7.394, 2.097, 5.558], [3.8, 10.243, 7.52], [4.709, 7.336, 13.425], [7.485, 3.846, 7.608], [7.574, 5.779, 9.655], [7.238, 3.66, 5.995], [0.405, 1.994, 6.775], [0.21, 2.354, 10.752], [6.993, 6.232, 12.312], [1.698, 5.361, 7.761], [3.583, 8.512, 13.583], [2.68, 9.256, 8.142], [0.665, 2.482, 13.32], [1.83, 9.418, 11.24], [7.894, 3.982, 11.58], [7.784, 0.582, 7.621], [1.443, 4.853, 6.231], [3.001, 4.612, 5.72], [4.596, 5.759, 11.385], [8.394, 4.509, 5.216], [8.338, 4.94, 8.466], [3.43, 1.327, 7.415], [1.965, 6.646, 8.7], [0.536, 7.417, 8.757], [7.148, 9.021, 11.253], [4.382, 4.26, 8.018], [9.504, 4.241, 9.353], [0.031, 8.687, 7.887], [7.431, 8.528, 7.463], [2.315, 9.636, 9.706], [2.318, 8.119, 14.523], [4.333, 9.679, 14.429], [0.649, 3.451, 6.138], [0.347, 5.81, 5.427], [7.092, 9.89, 9.883], [4.195, 2.248, 6.327], [9.213, 5.822, 5.742], [9.158, 5.789, 7.369], [5.511, 6.854, 12.108], [9.852, 1.128, 5.894], [8.988, 2.276, 20.452], [0.186, 1.481, 12.118], [8.248, 0.815, 6.067], [3.086, 7.684, 8.082], [8.273, 8.459, 6.048], [10.147, 2.132, 8.17], [9.871, 7.598, 11.909], [4.368, 3.314, 9.355], [3.798, 1.894, 8.887], [7.103, 2.742, 10.908], [0.716, 8.245, 11.337], [5.817, 8.122, 11.14], [9.12, 1.311, 23.357], [5.197, 10.148, 24.058], [7.842, 9.729, 21.759], [3.923, 3.005, 25.256], [5.396, 6.468, 23.745], [9.388, 9.707, 18.09], [9.488, 8.159, 22.957], [0.613, 6.255, 20.158], [2.062, 7.677, 19.728], [4.799, 6.224, 21.591], [9.784, 6.088, 21.698], [2.816, 8.031, 25.002], [1.658, 2.825, 17.778], [1.028, 4.681, 23.562], [5.29, 2.935, 23.715], [7.75, 1.268, 24.893], [0.359, 6.677, 23.545], [7.431, 8.474, 19.392], [0.414, 3.666, 21.402], [5.408, 10.046, 18.983], [2.576, 4.684, 24.865], [3.377, 9.986, 25.45], [8.879, 4.035, 23.092], [7.122, 7.222, 22.756], [10.458, 2.879, 23.822], [7.384, 1.105, 21.323], [5.996, 8.416, 24.547], [6.845, 6.256, 25.243], [3.782, 4.588, 23.22], [6.311, 4.654, 23.338], [7.436, 5.823, 20.654], [8.71, 9.789, 24.856], [1.122, 8.626, 24.092], [2.76, 1.233, 17.652], [0.012, 10.247, 21.416], [2.69, 8.863, 16.472], [8.742, 4.267, 21.032], [7.971, 7.89, 24.417], [4.824, 8.418, 19.889], [9.119, 2.938, 25.375], [7.283, 3.885, 19.033], [1.445, 3.014, 25.427], [1.547, 6.44, 25.306], [1.1, 1.022, 23.887], [6.704, 3.134, 21.446], [3.514, 7.803, 21.13], [2.705, 9.735, 21.191], [4.129, 1.17, 19.187], [10.208, 10.118, 23.294], [3.85, 8.058, 23.344], [1.899, 6.295, 21.928], [3.401, 1.178, 21.086], [6.134, 0.325, 25.633], [8.293, 7.774, 21.171], [2.145, 4.643, 19.976], [2.18, 2.568, 22.402], [5.322, 0.375, 21.22], [1.022, 9.554, 19.859], [0.419, 2.87, 19.27], [2.566, 0.346, 15.736], [7.882, 4.582, 24.74], [3.87, 7.188, 16.784], [6.413, 1.207, 23.329], [7.033, 0.936, 19.287], [10.722, 9.693, 15.36], [6.644, 3.021, 25.223], [9.275, 6.314, 24.753], [3.8, 1.209, 23.379], [4.001, 6.296, 25.264], [5.71, 4.749, 20.527], [2.676, 1.404, 25.026], [3.556, 2.006, 13.645], [5.499, 4.988, 15.968], [9.952, 7.74, 13.533], [10.43, 8.045, 15.305], [7.116, 9.615, 12.797], [6.025, 1.054, 14.485], [5.24, 6.111, 17.2], [1.331, 4.147, 13.888], [4.191, 1.076, 14.896], [4.206, 9.8, 17.458], [8.821, 7.89, 16.156], [9.177, 0.962, 12.394], [10.577, 5.174, 14.399], [1.62, 1.26, 19.883], [1.676, 9.913, 17.98], [9.525, 2.288, 17.87], [6.964, 2.317, 16.778], [2.333, 4.025, 15.221], [9.998, 4.786, 19.328], [8.013, 8.755, 17.688], [2.357, 4.201, 21.71], [3.122, 8.961, 12.099], [10.052, 7.969, 19.978], [7.771, 2.349, 18.249], [4.877, 5.236, 18.781], [7.568, 0.765, 13.485], [6.693, 1.835, 12.165], [6.726, 7.07, 17.377], [4.032, 3.353, 21.086], [8.509, 0.886, 14.858], [9.544, 6.05, 11.546], [6.79, 9.878, 17.206], [4.235, 2.038, 16.418]]}, "run_times": ["melt and quench of 2 cells with the learned potential PET-MAD, 64 runs (176 atoms): 2,245 to 7,920 s each on 4 vCPUs (AMD EPYC, Intel Xeon).", "r²SCAN relaxation, 128 runs (176 atoms): 134 to 1,519 s each on 16 vCPUs (AMD EPYC, Intel Xeon).", "HSE06 single point, 4 runs (176 atoms): 613 to 1,022 s each on 16 vCPUs (AMD EPYC, Intel Xeon)."]}